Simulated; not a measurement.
{"formula": "SrCoSbO5", "space_group": "C2/c", "property": "Bader charges", "method": {"name": "r²SCAN+U (U = 2.3 eV on Co), with Bader's analysis of the density", "program": "our DFT code", "known_error": "In our tests on over 100 crystals, our DFT code's and VASP's mean charges of an element differed by 0.01 e in the median, and by about 0.3 e at most, in perchlorates, where our DFT code's match a calculation with all the electrons."}, "notes": ["Sites are numbered by element in the order of the structure's list, and are given only where an element's atoms differ by 0.05 e or more.", "A Bader charge is not an oxidation state: in a salt it's usually smaller, and in an alloy it also counts how the atoms share the space.", "Our own script averages the atoms' charges, and gives any maximum of the density on a bond between two like atoms of a non-metal or metalloid to those atoms.", "The values leave out spin–orbit coupling.", "The remaining notes are on the crystal's structure and ground state.", "In our tests on oxides, the gap in r²SCAN with a U missed measured ones by 0.5 eV on average, and was about as often too wide as too narrow.", "r²SCAN+U can choose the wrong magnetic order, or give one to a crystal that really has none."], "structure": {"cell": {"a": 6.695, "b": 9.399, "c": 7.34, "beta": 111.77}, "sites": [["Sr", "4e", 0, 0.334, 0.25], ["Co", "4e", 0, 0.6823, 0.25], ["Sb", "4a", 0, 0, 0], ["O", "4e", 0, 0.0721, 0.25], ["O", "8f", 0.0955, 0.1951, 0.5988], ["O", "8f", 0.1908, 0.4426, 0.9256]], "relaxed_in": "r²SCAN+U (U = 2.3 eV on Co)", "starting_structure": "a calculated one from the Alexandria database"}, "values": {"mean_charges_e": {"Sr": 1.66, "Co": 1.66, "Sb": 3.1, "O": -1.28}, "charges_of_unlike_sites_e": {"O1": -1.32, "O2": -1.28, "O3": -1.27}, "mean_basin_volumes_Å3": {"Sr": 16.6, "Co": 9.9, "Sb": 8.9, "O": 14.4}}, "ground_state": {"method": "r²SCAN+U", "program": "our DFT code", "energy_above_hull_meV_per_atom": 57, "magnetic_order": "antiferromagnetic"}, "run_times": {"this_property": ["Our DFT code, r²SCAN+U single point with Bader charges (32 atoms, 96 k-points, spin-polarised): 51 s on 16 vCPUs (AMD EPYC)."]}}